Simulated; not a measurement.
{"formula": "Ba4TbPd3O12", "space_group": "C2/m", "property": "relaxed structure and formation energy", "method": {"name": "r²SCAN", "program": "our DFT code", "known_error": "On compounds of trivalent lanthanides with 4f in the core in our tests, it missed measured volumes by 1.5% and five formation enthalpies by 0.1 eV per atom on average. Its competing phases and elements may have used any of our builds. Put on one zero, their energies agreed within 0.13 meV per atom in nine of ten, but about one magnetic run in fifty ended in another state."}, "notes": ["A learned potential took the relaxation's first steps, and DFT finished it. No distortion of lower symmetry was looked for, except any that an order of spins or orbitals brings, so the crystal may be unstable against one.", "The hull is built from a list of measured and predicted phases of these elements, in the same method. Most of those were relaxed by a learned potential and then loosely by DFT, which in a few left the potential's cell as it was.", "The states at the Fermi level are averaged over about 0.1 eV.", "A label such as Ba1 counts that element's sites, in the structure's order.", "Our list of phases has no other structure of this formula, so none was compared.", "Tb is calculated as trivalent, with its 4f electrons held in the core, so their moment and levels are left out. Its PAW file is pslibrary's, regenerated with an added f projector that was set by agreement with VASP.", "Holding 4f in the core leaves false steps in formation energy from one lanthanide to the next. In our tests against measurement, and relative to La₂O₃, the sesquioxides in plain r²SCAN are bound too weakly by 0.4 eV for each Pr, 0.25 for Nd and 0.1 for Sm, and too strongly by up to 0.1 for Tb to Er and 0.2 for Tm. Gd's and Lu's, with 4f in the valence, are 0.15 and 0.2 too weak on that scale. The steps are smaller in alloys. The energy above the hull mostly cancels these steps. A frozen 4f shell overstates the lanthanides' contraction.", "Without a U, r²SCAN can turn an insulating oxide or halide with moments into a metal.", "r²SCAN can give a metal moments that are too large, or that the real one lacks, and can choose the wrong order."], "caution": "Some of these results are doubtful; see the notes after them.", "structure": {"cell": {"a": 10.161, "b": 5.852, "c": 10.802, "beta": 112.35}, "sites": [["Ba", "4i", 0.1299, 0, 0.3793], ["Ba", "4i", 0.2769, 0, 0.8601], ["Tb", "2a", 0, 0, 0], ["Pd", "2d", 0, 0.5, 0.5], ["Pd", "4i", 0.4284, 0, 0.2362], ["O", "4i", 0.2348, 0, 0.1013], ["O", "4i", 0.3785, 0, 0.6088], ["O", "8j", 0.0141, 0.259, 0.8574], ["O", "8j", 0.1147, 0.2749, 0.6401]], "relaxed_in": "r²SCAN", "before_relaxation": {"source": "a guess, made by putting other elements into another crystal's structure, and relaxing or resizing it with learned potentials", "space_group": "C2/m", "cell": {"a": 10.158, "b": 5.845, "c": 10.776, "beta": 112.63}, "sites": [["Ba", "4i", 0.1302, 0, 0.3784], ["Ba", "4i", 0.2757, 0, 0.86], ["Tb", "2a", 0, 0, 0], ["Pd", "2d", 0, 0.5, 0.5], ["Pd", "4i", 0.4298, 0, 0.2347], ["O", "4i", 0.2355, 0, 0.098], ["O", "4i", 0.3782, 0, 0.6074], ["O", "8j", 0.0095, 0.2586, 0.8565], ["O", "8j", 0.1137, 0.2758, 0.6422]]}}, "values": {"formation_energy_eV_per_atom": -2.031, "energy_above_hull_meV_per_atom": 3, "band_gap_eV": 0.0, "states_at_fermi_level_per_eV_per_atom": 0.4, "unenhanced_sommerfeld_coefficient_mJ_per_K2_per_mol_of_atoms": 0.94, "density_g_per_cm3": 6.82, "volume_Å3_per_atom": 14.85, "magnetic_order_without_4f_moments": "ferromagnetic", "kind_of_order_is_decided_in_this_method": true, "net_moment_without_4f_moments_μB_per_formula_unit": 0.99, "dimensions_of_bonding": 3, "is_polar": false, "nearest_neighbours_Å": {"Pd–O": 1.95, "Tb–O": 2.2, "Ba–O": 2.79}, "neighbours": {"Ba1": "11 O at 2.79 to 3.30 Å [1 more O at 3.55 Å]", "Ba2": "12 O at 2.80 to 3.30 Å [BaO₁₂ cuboctahedron]", "Tb": "6 O (4 at 2.20 and 2 at 2.21 Å) [TbO₆ octahedron, angles 87 to 93°]", "Pd1 and Pd2": "6 O at 1.95 to 2.04 Å [PdO₆ octahedron, angles 80 to 98°]", "O1": "1 Pd at 1.95 Å, 1 Tb at 2.21 Å and 3 Ba (1 at 2.80 and 2 at 2.96 Å)", "O2 and O4": "2 Pd at 2.00 to 2.04 Å (82° apart) and 4 Ba at 2.79 to 3.30 Å", "O3": "1 Pd at 1.95 Å, 1 Tb at 2.20 Å and 4 Ba at 2.80 to 3.30 Å"}, "shortest_distances_of_other_pairs_Å": {"Pd–Pd": 2.66, "Ba–Pd": 3.48, "Ba–Tb": 3.66, "Ba–Ba": 3.96}, "lowest_mixture_of_other_formulas": [{"formula": "BaPdO3", "space_group": "P6_3cm", "share_of_atoms": 0.667, "formation_energy_eV_per_atom": -1.664, "structure_is_by_analogy": true}, {"formula": "Ba5Pd2O9", "space_group": "P321", "share_of_atoms": 0.133, "formation_energy_eV_per_atom": -2.133, "structure_is_by_analogy": true}, {"formula": "Tb2O3", "space_group": "Ia-3", "share_of_atoms": 0.125, "formation_energy_eV_per_atom": -3.871, "structure_is_from": "the Materials Project"}, {"formula": "BaO2", "space_group": "I4/mmm", "share_of_atoms": 0.075, "formation_energy_eV_per_atom": -2.087, "structure_is_from": "the Materials Project"}], "energy_above_that_mixture_meV_per_atom": 3}, "notes_on_the_results": {"notes": ["Through its 11 O, Ba1 shares faces with 7 Ba and 5 Pd, edges with 1 Tb and 1 Pd, and corners with 8 Ba and 3 Pd. Through its 12 O, Ba2 shares faces with 7 Ba, 3 Tb and 4 Pd, and corners with 8 Ba and 3 Pd. Through its 6 O, Tb shares faces with 6 Ba, edges with 2 Ba, and corners with 6 Pd. Through its 6 O, Pd1 shares faces with 6 Ba and 2 Pd, and corners with 6 Ba. Through its 6 O, Pd2 shares faces with 6 Ba and 1 Pd, an edge with 1 Ba, and corners with 3 Ba and 3 Tb.", "The formation energy is relative to bcc Ba, hcp Tb (taken without spin, though weak 5d moments would lower that metal by about 20 meV per atom in r²SCAN with 4f frozen), fcc Pd (ferromagnetic in r²SCAN, unlike the real metal; the moments lower that metal by about 10 meV per Pd atom) and O₂ molecules.", "The relaxed crystal is itself among the listed phases, one built by analogy with a form of Ba₄NdIr₃O₁₂.", "Its Fermi level lies about 0.2 eV below a gap of about 2.0 eV, with 1 hole between them for every 20 atoms. A functional without exact exchange, or a high symmetry, can spread out a carrier that the real crystal traps."]}, "run_times": {"relaxation_and_ground_state": ["The learned potential PET-OMat, first guess at the structure, which DFT may not use (20 atoms): 10 s on 4 vCPUs (AMD EPYC).", "Our DFT code, r²SCAN single point, 2 runs (20 atoms): 20 s (64 k-points, light settings) and 45 s (32 k-points, spin-polarised) on 4 vCPUs (Intel Xeon).", "Our DFT code, r²SCAN single point, 9 runs: from 8 s (20 atoms, 72 k-points, spin-polarised, light settings) to 56 s (40 atoms, 32 k-points, spin-polarised, light settings) on 16 vCPUs, summing to 4.6 min.", "Our DFT code, r²SCAN relaxation (20 atoms, 147 k-points, spin-polarised, 5 steps): 35 s on 16 vCPUs (Intel Xeon).", "Our DFT code, r²SCAN single point with band energies, 3 runs (20 atoms, 324 k-points, spin-polarised): from 58 s (bands at 15 k-points) to 89 s (bands at 232 k-points) on 16 vCPUs (Intel Xeon), summing to 3.7 min.", "Together these used 2.5 vCPU-hours."]}}